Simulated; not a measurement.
{"formula": "Hf5In4Al", "space_group": "P4/mmm", "property": "Bader charges", "method": {"name": "r²SCAN, with Bader's analysis of the density", "program": "our DFT code", "known_error": "In our tests on over 100 crystals, our DFT code's and VASP's mean charges of an element differed by 0.01 e in the median, and by about 0.3 e at most, in perchlorates, where our DFT code's match a calculation with all the electrons."}, "notes": ["Sites are numbered by element in the order of the structure's list, and are given only where an element's atoms differ by 0.05 e or more.", "A Bader charge is not an oxidation state: in a salt it's usually smaller, and in an alloy it also counts how the atoms share the space.", "Our own script averages the atoms' charges, and gives any maximum of the density on a bond between two like atoms of a non-metal or metalloid to those atoms.", "Electrons between the atoms, as in an electride, count as an atom's unless the density has a maximum there.", "The values leave out spin–orbit coupling."], "structure": {"cell": {"a": 3.079, "c": 21.94}, "sites": [["Hf", "1a", 0, 0, 0], ["Hf", "2g", 0, 0, 0.2031], ["Hf", "2g", 0, 0, 0.4104], ["In", "2h", 0.5, 0.5, 0.1018], ["In", "2h", 0.5, 0.5, 0.3058], ["Al", "1d", 0.5, 0.5, 0.5]], "relaxed_in": "r²SCAN", "starting_structure": "a calculated one from the Alexandria database"}, "values": {"mean_charges_e": {"Hf": 0.75, "In": -0.78, "Al": -0.65}, "charges_of_unlike_sites_e": {"Hf1": 0.77, "Hf2": 0.79, "Hf3": 0.7}, "mean_basin_volumes_Å3": {"Hf": 18.5, "In": 24.1, "Al": 19.3}}, "ground_state": {"method": "r²SCAN", "program": "our DFT code", "energy_above_hull_meV_per_atom": 14, "magnetic_order": "none"}, "run_times": {"this_property": ["Our DFT code, r²SCAN single point with Bader charges (10 atoms, 512 k-points): 47 s on 4 vCPUs (AMD EPYC)."]}}